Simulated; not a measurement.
{"formula": "Ba3Mg2Sb4", "space_group": "C2/m", "property": "Seebeck coefficient against doping and temperature", "of": {"carriers": "electrons"}, "method": {"name": "Boltzmann equation at a constant relaxation time, on r²SCAN's bands with spin–orbit coupling and without rVV10", "program": "The DFT code and BoltzTraP2 26.3.1", "known_error": "In our tests on six undoped semimetals at 300 K, it had the wrong sign in four, and missed the measured coefficients by 9 to 177 μV/K. In later tests with the DFT code on ScAs and WSi₂, whose bands overlap by over 1 eV, it had the right signs, and missed their small coefficients by up to 7 μV/K. In our tests on 18 doped crystals with gaps under 1 eV in r²SCAN, it missed 76 measured coefficients by 24 μV/K in the median, and nine in ten by under 100. Our checks add no k-points between the lines that a note describes, so a value can occasionally be off by several times what they show, above all where many bands cross near an edge, as in a supercell."}, "notes": ["Each mass is that of one parabolic band with as many electrons and the same conductivity or Seebeck coefficient. Those are of the electrons alone, and count the undoped crystal's own among them.", "While one sign of carrier conducts, the coefficient depends on how the relaxation time changes with energy, and not on its length. The second set of values has scattering in proportion to the density of states, which in doped crystals missed measurements by more, nearly always falling short, and sometimes had the wrong sign. Among undoped semimetals it had the measured sign in CoSi, NbP, NbAs, TaAs and ScAs, but on r²SCAN's bands not in Fe₂VAl.", "Doping only moves the Fermi level in the static crystal's bands, which is crude at 10²¹ per cm³. Phonon drag and polarons are left out, and whether the crystal can be so doped or so heated isn't calculated."], "caution": "Some of these results are doubtful; see the notes after them.", "values": {"net_doping_per_cm3": [1e+18, 1e+19, 1e+20, 1e+21], "seebeck_coefficient_microvolt_per_K": {"300 K": [-16, -20, -51, -11], "600 K": [-22, -24, -49, -23], "900 K": [-27, -29, -47, -34]}, "seebeck_coefficient_with_scattering_by_density_of_states_microvolt_per_K": {"300 K": [-20, -24, -55, -6], "600 K": [-40, -43, -66, -12], "900 K": [-56, -57, -71, -18]}, "seebeck_coefficient_by_axis_microvolt_per_K": {"best conducting": {"300 K": [-33, -38, -69, -11], "600 K": [-63, -65, -82, -22], "900 K": [-76, -77, -87, -33]}, "second": {"300 K": [5, 0, -24, -12], "600 K": [33, 31, 6, -24], "900 K": [39, 38, 20, -35]}, "third": {"300 K": [50, 47, 19, -10], "600 K": [90, 89, 79, -20], "900 K": [151, 150, 142, -33]}}, "conductivity_over_relaxation_time_1e18_per_ohm_m_s": {"300 K": [9.2, 9.3, 11, 49], "600 K": [13, 13, 15, 49], "900 K": [17, 17, 18, 48]}, "conductivity_over_relaxation_time_by_axis_1e18_per_ohm_m_s": {"best conducting": {"300 K": [16, 16, 21, 110], "600 K": [23, 23, 28, 110], "900 K": [30, 30, 35, 110]}, "second": {"300 K": [11, 11, 13, 32], "600 K": [15, 15, 15, 32], "900 K": [19, 19, 18, 32]}, "third": {"300 K": [0.74, 0.72, 0.64, 0.55], "600 K": [0.95, 0.93, 0.79, 0.54], "900 K": [1.2, 1.2, 1.0, 0.56]}}, "undoped_seebeck_coefficient_microvolt_per_K": {"300 K": -15, "600 K": -21, "900 K": -27}, "undoped_seebeck_coefficient_with_scattering_by_density_of_states_microvolt_per_K": {"300 K": -20, "600 K": -39, "900 K": -56}, "undoped_seebeck_coefficient_by_axis_microvolt_per_K": {"best conducting": {"300 K": -33, "600 K": -63, "900 K": -76}, "second": {"300 K": 6, "600 K": 34, "900 K": 39}, "third": {"300 K": 50, "600 K": 90, "900 K": 151}}, "undoped_conductivity_over_relaxation_time_1e18_per_ohm_m_s": {"300 K": 9.2, "600 K": 13, "900 K": 17}, "undoped_conductivity_over_relaxation_time_by_axis_1e18_per_ohm_m_s": {"best conducting": {"300 K": 16, "600 K": 23, "900 K": 30}, "second": {"300 K": 11, "600 K": 15, "900 K": 19}, "third": {"300 K": 0.74, "600 K": 0.95, "900 K": 1.2}}, "undoped_carriers_of_each_sign_per_cm3": {"300 K": 5.3e+19, "600 K": 1e+20, "900 K": 1.5e+20}, "fermi_level_above_the_conduction_band_bottom_eV": {"300 K": [0.02, 0.03, 0.06, 0.45], "600 K": [0.02, 0.03, 0.06, 0.45], "900 K": [0.03, 0.03, 0.07, 0.45]}, "conductivity_mass_in_electron_masses": {"300 K": [0.32, 0.32, 0.35, 0.57], "600 K": [0.39, 0.39, 0.41, 0.58], "900 K": [0.43, 0.43, 0.45, 0.59]}, "seebeck_mass_in_electron_masses": {"300 K": [0.96, 0.95, 0.88, 0.37], "600 K": [0.79, 0.78, 0.75, 0.38], "900 K": [0.68, 0.68, 0.66, 0.38]}, "highest_power_factor_over_relaxation_time_1e10_W_per_m_K2_s": {"300 K": 4.1, "600 K": 7.8, "900 K": 11}, "doping_at_that_power_factor_per_cm3": {"300 K": 2e+20, "600 K": 3e+20, "900 K": 4e+20}, "seebeck_coefficient_at_that_power_factor_microvolt_per_K": {"300 K": -51, "600 K": -60, "900 K": -62}, "overlap_of_these_bands_eV": 0.07}, "structure": {"cell": {"a": 18.062, "b": 4.847, "c": 7.8, "beta": 112.28}, "sites": [["Ba", "2a", 0, 0, 0], ["Ba", "4i", 0.1403, 0, 0.5727], ["Mg", "4i", 0.3234, 0, 0.024], ["Sb", "4i", 0.2076, 0, 0.1935], ["Sb", "4i", 0.4892, 0, 0.3102]], "relaxed_in": "r²SCAN+rVV10", "starting_structure": "a calculated one from the Open Quantum Materials Database"}, "ground_state": {"method": "r²SCAN+rVV10", "program": "dft", "energy_above_hull_meV_per_atom": 0, "magnetic_order": "none"}, "notes_on_the_results": {"notes": ["The undoped crystal's own electrons and holes change the coefficient by 10 μV/K or more up to 10²⁰ per cm³ at 300 K, up to 10²⁰ at 600 K and up to 10²⁰ at 900 K, and the second set's often at heavier doping and lower temperature too. Those values hang on the overlap, and on giving electrons and holes the same relaxation time. r²SCAN can close a real gap. HSE06 gives these bands no gap.", "The bands have an overlap of 0.07 eV, against an overlap of 0.12 eV without spin–orbit coupling. A narrow gap or an overlap can change much with the method, and these results with it.", "Within 0.3 eV of their bottom, the conduction bands have minima at a point near k = (0.56, 0.08, −0.48) (2 valleys). Here k is in the reciprocal axes of the conventional cell. Valleys with a barrier of under 15 meV between them count as one. Where two bands cross, the interpolation can make the crossing look like a valley.", "The sums count the calculated bands' states within 1.2 eV of the band edges, with BoltzTraP2's limit on the Fermi function's argument (fd._FD_XMAX) set to 60. For the second set, our script finds the mean squared velocity at each energy in bins of 0.005 meV, on up to eight randomly shifted k-meshes.", "BoltzTraP2 interpolated the bands from 1,253 k-points that symmetry leaves distinct, and misses further points near the edges by about 1 meV. The crystal's lattice planes lie up to 8.4 Å apart, so each k-point near a band edge was put on a line of 12 across the zone, at right angles to those planes. As a check, the sums were repeated with lines of half as many, and with a Fourier series that is smoother from one line to the next, and on a coarser mesh of the interpolated bands, each time with other random shifts. That changes the given tables of Seebeck coefficients and conductivities by 3% or less, with a coefficient's size taken as at least 86 μV/K and at most 500.", "If the real crystal has a gap, even HSE06 may leave it too narrow or closed, since the structure was relaxed without one, which can move the bonds that set it.", "The undoped values hang on the overlap, and the coefficient above all on the assumption that electrons and holes have the same relaxation time.", "The values without an axis are for grains of all orientations side by side. In so low a symmetry the axes are the conductivity's principal ones, which are found anew at each doping and temperature. It can conduct under 5% as well along the third as it does at best, so the coefficient there is of little use, and a few carriers of the other sign can set it.", "The highest power factor is sought among the dopings of 10¹⁷ to 10²¹ per cm³ that give the coefficient the carriers' own sign, and leave the Fermi level within 0.5 eV of the overlap. At 300, 600 and 900 K its coefficient is under 100 μV/K in size, so the carriers' own conduction of heat would leave a poor thermoelectric.", "The remaining notes are on the crystal's structure and ground state.", "The ground state's bands, in r²SCAN+rVV10, touch or overlap only slightly, and that functional can close a real gap."]}, "run_times": {"this_property": ["r²SCAN single point, 2 runs (9 atoms): 9 s (36 k-points) and 19 s (135 k-points) on 4 vCPUs (AMD EPYC).", "r²SCAN single point (9 atoms, 300 k-points): 13 s on 16 vCPUs (AMD EPYC).", "r²SCAN single point with band energies, 3 runs (9 atoms, 160 k-points): from 8 s (bands at 52 k-points) to 22 s (bands at 238 k-points) on 16 vCPUs (AMD EPYC), summing to 43 s.", "r²SCAN+SOC single point with band energies, 4 runs (9 atoms, 200 k-points): from 32 s (bands at 40 k-points) to 61 s (bands at 257 k-points) on 16 vCPUs (AMD EPYC), summing to 3.5 min.", "r²SCAN+SOC single point with band energies, 3 runs (9 atoms, 200 k-points): from 99 s (bands at 200 k-points) to 3.1 min (bands at 201 k-points) on 16 vCPUs (Intel Xeon), summing to 6.8 min.", "BoltzTraP2, band interpolation and Boltzmann transport, 4 runs (9 atoms, 7 bands): from 22 s to 55 s (both of those: 1,253 irreducible k-points) on 4 vCPUs (AMD EPYC), summing to 2.8 min.", "BoltzTraP2, band interpolation and search for valleys (9 atoms, 7 bands, 657 irreducible k-points): 17 s on 4 vCPUs (AMD EPYC).", "Together these used 3.2 vCPU-hours."]}}